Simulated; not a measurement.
{"formula": "CoPt2", "space_group": "I4_1/amd", "property": "magnetocrystalline anisotropy and orbital moments", "method": {"name": "r²SCAN with spin–orbit coupling, in the projected form, by second variation, summed by tetrahedra, without the spins' canting", "program": "dft", "known_error": "On 20 ferromagnetic metals in our tests, given their measured structures and orders, it had the measured easy direction for 16 and the anisotropy constant within a factor of two for 10, but another order can reverse its sign. r²SCAN has no unique form for spins that can tilt. On 60 random magnets with small cells, in the DFT code but with smearing, older PAW data and coarser k-meshes, the spin–orbit part in its multicollinear form, which we trust less, differed from the projected form's by a median of 21%, and had the other sign for 6."}, "notes": ["With so heavy an element, second variation can be a third off a self-consistent result.", "The anisotropy is for 0 K, and includes the dipolar energy. We haven't tested the orbital moments against measurements.", "An element's sites are numbered as they come in the structure.", "The remaining notes are on the crystal's structure and ground state.", "r²SCAN puts the magnetic metals Cr, Fe and Co too low in energy beside many of their compounds, so one that has been made can seem unstable, most of all where that element is among its competing phases.", "r²SCAN can give a metal moments that are too large, or that the real one lacks, and can choose the wrong order."], "caution": "The crystal's structure or ground state is in some doubt; see the notes after the results.", "structure": {"origin_choice": 2, "cell": {"a": 3.849, "c": 22.967}, "sites": [["Co", "8e", 0, 0.25, 0.2897], ["Pt", "8e", 0, 0.25, 0.1233], ["Pt", "8e", 0, 0.25, 0.79]], "relaxed_in": "r²SCAN", "starting_structure": "a calculated one, made by putting other elements into a structure from the Materials Project or the Crystallography Open Database and relaxing it with the learned potential PET-OMat"}, "values": {"anisotropy_constant_MJ_per_m3": -0.91, "anisotropy_energy_meV_per_magnetic_atom": -0.24, "easy_plane_at_right_angles_to": "c", "direction_is_clear_of_the_k_point_error": true, "field_that_turns_it_out_of_the_plane_T": 3.0, "spin_magnetisation_T": 0.77, "orbital_moments_μB": {"spins along c": {"Co": 0.07, "Pt1": 0.069, "Pt2": 0.067}, "spins along [110]": {"Co": 0.065, "Pt1": 0.074, "Pt2": 0.066}}}, "ground_state": {"method": "r²SCAN", "program": "dft", "energy_above_hull_meV_per_atom": 24, "magnetic_order": "ferromagnetic"}, "notes_on_the_results": {"notes": ["Spin–orbit coupling is added to the collinear state by second variation. In r²SCAN the spin moments within atomic spheres are Co 2.29, Pt1 0.31, Pt2 0.33 μB. The magnetic atoms are taken to be those of Co.", "The spins lie in the plane at right angles to c. Along c they cost 0.241 meV per magnetic atom more, so K = −0.91 MJ/m³, to within about 0.12 from the k-points and how they are summed. Within the plane, [110] is easier than a by 0.047 meV per magnetic atom.", "In meV per magnetic atom, the energy along [110] less that along c is made of −0.255 from spin–orbit coupling in second variation with smearing, +0.014 from removing the smearing and +0.000 from the dipolar fields between the atoms (without a sample's shape). Half the change in each element's spin–orbit energy is Co +0.116, Pt −0.455. That splits what two elements cause together equally between them, and would add up to the first part if second order were exact.", "Orbital moments are means over a site's atoms, projected on orthogonalised (Löwdin) atomic orbitals, in second variation, and positive where parallel to the atom's spin.", "As a magnet it has no easy axis, and so no magnetic hardness.", "The dipolar part is summed over the spin density of the run without spin–orbit coupling. It leaves out each atom's field on itself, taking an atom to be all the points that lie nearest to it.", "In its projected form, r²SCAN sees the spin density only along the direction that is being tested, so a tilt of the spins away from that direction has no exchange field. Symmetry lets the spins cant when they lie along some of these directions. The projected form leaves out the energy of that canting, which can exceed the whole anisotropy, and reverse its sign.", "The finest k-mesh has 7,776 points. The directions' energies are summed on it by tetrahedra, which have no smearing but converge more slowly with the k-mesh. The density, the spin and orbital moments and the elements' shares have a Gaussian smearing of 0.1 eV. The PAW data and the cutoff, of 627 eV, are the defaults of the DFT code.", "The remaining notes are on the crystal's structure and ground state.", "The crystal lies 24 meV per atom above another structure of this formula, one from Alexandria in space group I4/mmm."]}, "run_times": {"this_property": ["r²SCAN single point (12 atoms, 288 k-points, spin-polarised): 34 s on 8 vCPUs (Intel Xeon).", "NumPy and SciPy, dipolar sum over the spin density: 6 s on 8 vCPUs (Intel Xeon).", "r²SCAN single point with force-theorem magnetic anisotropy, continued from the converged state, 2 runs (12 atoms, 288 k-points, spin-polarised): 3.2 min (2,304-point k-mesh for the non-self-consistent bands) and 7.3 min (7,776-point k-mesh for the non-self-consistent bands) on 8 vCPUs (Intel Xeon).", "Together these used 89 vCPU-minutes."]}}